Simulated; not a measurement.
{"formula": "Zr3CTe3", "space_group": "P2_1/m", "property": "relaxed structure and formation energy", "method": {"name": "r²SCAN", "program": "dft", "known_error": "On compounds other than oxides and halides in our tests, it missed measured formation enthalpies by 0.06 eV per atom and volumes by 1.6% on average. Its competing phases and elements may have used any of our builds. Put on one zero, their energies agreed within 0.13 meV per atom in nine of ten, but about one magnetic run in fifty ended in another state."}, "notes": ["A learned potential took the relaxation's first steps, and DFT finished it. No distortion of lower symmetry was looked for, except any that an order of spins or orbitals brings, so the crystal may be unstable against one.", "The values with spin–orbit coupling rest on a further run, with no atom moved. All the others leave it out.", "The hull is built from a list of measured and predicted phases of these elements, in the same method. Most of those were relaxed by a learned potential and then loosely by DFT, which in a few left the potential's cell as it was.", "In our tests the cohesive energies of 22 transition metals missed by 0.4 eV per atom on average, and a compound carries its elements' errors in proportion.", "The states at the Fermi level are averaged over about 0.1 eV.", "A label such as Zr1 counts that element's sites, in the structure's order.", "The formation energy is relative to ω-Zr (lower in r²SCAN than its usual form), graphite and trigonal Te.", "Our list of phases has no other structure of this formula, so none was compared."], "values": {"formation_energy_eV_per_atom": -1.018, "energy_above_hull_meV_per_atom": 40, "cohesive_energy_eV_per_atom": 5.52, "band_gap_eV": 0.0, "states_at_fermi_level_per_eV_per_atom": 0.27, "unenhanced_sommerfeld_coefficient_mJ_per_K2_per_mol_of_atoms": 0.63, "density_g_per_cm3": 6.77, "volume_Å3_per_atom": 23.44, "magnetic_order": "none", "formation_energy_with_spin_orbit_eV_per_atom": -1.015, "band_gap_with_spin_orbit_eV": 0.0, "states_at_fermi_level_with_spin_orbit_per_eV_per_atom": 0.27, "dimensions_of_bonding": 3, "is_polar": false, "nearest_neighbours_Å": {"Zr–C": 2.29, "Zr–Te": 2.83}, "neighbours": {"Zr1": "3 C (1 at 2.38 and 2 at 2.48 Å), 3 Te (2 at 3.01 and 1 at 3.06 Å) and 7 Zr at 3.12 to 3.44 Å [ZrC₃Te₃ octahedron, angles 75 to 96°]", "Zr2": "1 C at 2.29 Å, 5 Te (2 at 2.85, 2 at 2.86 and 1 at 3.38 Å) and 6 Zr (2 at 3.32, 2 at 3.44 and 2 at 3.69 Å) [ZrCTe₅ octahedron, uneven bonds, angles 77 to 103°]", "Zr3": "2 C at 2.37 Å (103° apart), 4 Te (1 at 2.83, 1 at 2.88 and 2 at 3.16 Å) and 5 Zr (1 at 3.12, 2 at 3.32 and 2 at 3.43 Å) [ZrC₂Te₄ octahedron, uneven bonds, angles 71 to 103°]", "C": "6 Zr at 2.29 to 2.48 Å", "Te1": "4 Zr (2 at 2.85, 1 at 3.06 and 1 at 3.38 Å)", "Te2": "5 Zr (1 at 2.83, 2 at 3.01 and 2 at 3.16 Å)", "Te3": "3 Zr (2 at 2.86 and 1 at 2.88 Å)"}, "lowest_mixture_of_other_formulas": [{"formula": "Zr5Te8", "space_group": "C2/m", "share_of_atoms": 0.619, "formation_energy_eV_per_atom": -1.078, "structure_is_by_analogy": true}, {"formula": "ZrC", "space_group": "Fm-3m", "share_of_atoms": 0.191, "formation_energy_eV_per_atom": -1.003, "structure_is_from": "the Materials Project"}, {"formula": "Zr2CTe", "space_group": "P6_3/mmc", "share_of_atoms": 0.191, "formation_energy_eV_per_atom": -1.05, "structure_is_by_analogy": true}], "energy_above_that_mixture_meV_per_atom": 40}, "structure": {"cell": {"a": 8.034, "b": 3.695, "c": 11.058, "beta": 91.47}, "sites": [["Zr", "2e", 0.0897, 0.25, 0.3999], ["Zr", "2e", 0.1125, 0.25, 0.8217], ["Zr", "2e", 0.7009, 0.25, 0.3842], ["C", "2e", 0.1151, 0.25, 0.615], ["Te", "2e", 0.1466, 0.25, 0.1269], ["Te", "2e", 0.6186, 0.25, 0.632], ["Te", "2e", 0.6227, 0.25, 0.1287]], "relaxed_in": "r²SCAN", "before_relaxation": {"source": "a calculated one from the Alexandria database", "space_group": "P2_1/m", "cell": {"a": 8.054, "b": 3.683, "c": 11.028, "beta": 91.39}, "sites": [["Zr", "2e", 0.0902, 0.25, 0.3988], ["Zr", "2e", 0.1107, 0.25, 0.8227], ["Zr", "2e", 0.7019, 0.25, 0.3848], ["C", "2e", 0.1128, 0.25, 0.6147], ["Te", "2e", 0.1509, 0.25, 0.1247], ["Te", "2e", 0.6167, 0.25, 0.6347], ["Te", "2e", 0.6216, 0.25, 0.1277]]}}, "notes_on_the_results": {"notes": ["Through its 3 C and 3 Te, Zr1 shares edges with 10 Zr, and corners with 6 Zr (Zr–C/Te–Zr 167 to 175°). Through its 1 C and 5 Te, Zr2 shares edges with 8 Zr, and corners with 2 Zr (Zr–C/Te–Zr 167 to 175°). Through its 2 C and 4 Te, Zr3 shares edges with 10 Zr, and corners with 4 Zr (Zr–C/Te–Zr 170 to 175°).", "The strongest bonds, judged by their lengths, form a three-dimensional network, which would be layers without the Zr–Te bonds of 3.38 Å or more.", "No lower state came from starting with parallel spins.", "It has no gap, as the valence and conduction bands overlap, by at least 0.53 eV.", "With spin–orbit coupling it has no gap, as the valence and conduction bands overlap by at least 0.51 eV. Without it there is none, as they overlap by at least 0.53 eV. The two overlaps come from different k-points, so a change in them needn't all be the coupling's."]}, "run_times": {"relaxation_and_ground_state": ["The learned potential PET-MAD, first guess at the structure, which DFT may not use (14 atoms): 11 s on 4 vCPUs (Intel Xeon).", "r²SCAN single point, 2 runs (14 atoms): 20 s (24 k-points, spin-polarised) and 21 s (120 k-points, light settings) on 4 vCPUs (AMD EPYC).", "r²SCAN single point, 3 runs (14 atoms): from 12 s (120 k-points, spin-polarised, light settings) to 15 s (252 k-points) on 16 vCPUs (AMD EPYC), summing to 40 s.", "r²SCAN relaxation (14 atoms, 120 k-points, 6 steps): 19 s on 16 vCPUs (AMD EPYC).", "r²SCAN single point with band energies, 3 runs (14 atoms, 144 k-points): from 8 s (bands at 17 k-points) to 21 s (bands at 212 k-points) on 16 vCPUs (AMD EPYC), summing to 44 s.", "r²SCAN single point with density of states (14 atoms, 72 k-points, 576-point k-mesh for the density of states): 18 s on 16 vCPUs (AMD EPYC).", "r²SCAN+SOC single point with density of states (14 atoms, 72 k-points, 576-point k-mesh for the density of states): 64 s on 16 vCPUs (AMD EPYC).", "r²SCAN+SOC single point with band energies (14 atoms, 72 k-points, bands at 15 k-points): 26 s on 16 vCPUs (AMD EPYC).", "Together these used 60 vCPU-minutes."]}}